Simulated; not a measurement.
{"property": "capture of carriers at a defect's level", "host": "wurtzite GaN", "formula": "GaN", "space_group": "P6_3mc", "defect": "Sb on a site of N", "symbol": "Sb_N", "level": "(+2/+1)", "series": ["Capture at the levels of Sb_N in wurtzite GaN", "Capture at the (+2/+1) level of Sb_N in wurtzite GaN, alone and with a neighbouring defect", "Capture at the (+2/+1) level of defects on a site of N in wurtzite GaN", "Capture at the (+2/+1) level of Sb on an anion's site, in several hosts"], "method": "Every value is calculated by DFT, and not measured, in our plane-wave PAW DFT code. Each is under its method's name: the screened hybrid HSE06; DD-r²SCAN, which is r²SCAN with a share of 1/ε∞ = 0.184 of unscreened exact exchange; the middle-range hybrid HISS; or plain r²SCAN, whose gap is too narrow. The cell has 156 sites, on r²SCAN's lattice, with one mean-value k-point and smooth cutoffs centred on 480 eV (HSE06 and HISS) and 510 eV (DD-r²SCAN and r²SCAN). Each charge's start came from a search of many sites, shapes and spins in r²SCAN and HSE06. HSE06 relaxed those starts. To find two states that a downhill path joins, one charge's structure is then given the other charge and relaxed. Each method relaxed both states at those spins, and followed each along the line through the minima, with closed shells kept unpolarised. Lower electronic states were searched for at both minima's structures, and not at the other points. The points take a looser SCF tolerance than the default, which moved a test's energy by under 0.2 meV. Where the carrier leaves its orbital on the defect, the difference of the two curves is extended as a straight line. Levels have Kumagai and Oba's correction (Phys. Rev. B 89, 195205), and count from that method's own band edges. The ions beyond the cell are added, as a second vibration that a point charge displaces, to the relaxation energies, Huang–Rhys factors, light, barriers and cross-sections. Cross-sections follow Alkauskas, Yan and Van de Walle (Phys. Rev. B 90, 075202), on each method's anharmonic curves. All take HSE06's electron–phonon coupling with the bands within 26 meV of the edge, uncorrected for the cell's charge, and a point charge's Sommerfeld factor at HSE06's harmonic mean mass. That analysis is by our own code. There is no spin–orbit coupling, dispersion term, vibrational entropy or narrowing of the gap by vibrations.", "lab_check": {"result": "This kind missed most of the marks that were set before it was compared with measurements. Only its levels passed. The figures are HSE06's, mostly for Si, Ge and GaN, and no gate oxide or silicon nitride was checked.", "levels": "Passed in HSE06 and DD-r²SCAN, and missed in the other two. 55 of 57 were found, and missed by 0.13 eV on average (10% of the gap), and by up to 0.67. DD-r²SCAN's missed by 0.13, HISS's by 0.18 and r²SCAN's by 0.28. Differences within a host missed by 0.14 eV, which is 90% of their mean size, though those over 0.2 eV had the right sign in 93% of pairs. The only three in oxides (Ga₂O₃ and ZnO) were all about 0.4 eV too shallow (34 to 71% of their depth). HSE06's gaps of GaN and AlN are 8% too narrow, and the other hybrids' 5 to 16% too wide. Oxides' gaps may be further off.", "relaxation_energies": "Missed. 20 were too large by 0.17 eV on average (53% of the measured mean), as an offset and not a factor, and the other hybrids' were larger still. In GaN about 0.07 eV of that comes from how the measured ones are defined. Changes within a host were good to 28%, and those over 0.1 eV had the right sign in 96% of pairs. Ten phonon energies were 37% too low, largely as they leave out the ions beyond the cell.", "light": "Missed. All 16 energies were too low, by 0.45 eV on average (17%; DD-r²SCAN's missed by 12% and HISS's by 11%) and by up to 1.3 in ZnO, though changes over 0.2 eV within a host all had the right sign. Ten widths in GaN were within 11% on average, but their order was unreliable.", "cross_sections": "Missed badly. 30 of 44 got a value. The 16 that release under three times their relaxation energy were off by a median factor of 10, and by up to 10⁵. The other 14 were off by a median factor of about 6,000, and by up to 10¹⁰ or more, nearly all too low, as were all 7 at attractive centres.", "barriers": "Missed. The cross-sections' own had a value for only 11, which missed by 0.02 eV on average, or as much as their size. Of the 16 classical barriers on the curves, 8 were under 0.1 eV, and the rest were 0.12 to 2.3 eV. So a high barrier or a small cross-section here doesn't show that the real capture is slow."}, "known_error": "A random sample, of 69 levels of 25 defects, was repeated in HSE06 in a cell about twice as large, at one k-point. In gaps over 2 eV the levels moved by 0.3% of the gap on average, the relaxation energies by 1.5% of their mean and the barriers by 5% of theirs. In narrower gaps those were 1.3%, 7% and 27%, the last mostly in a few cases. Cross-sections typically moved under twofold, but at worst by over 10⁵ (in Ge). By the later, fuller set of those repeats, about one in nine distances between the minima, and one in seven Huang–Rhys factors, moved by 10% or more. Searching 26 crossings in all coordinates changed their barriers by about 20% of their mean, and lowered 5 by over 0.1 eV. In a small cell, VASP's HSE06 repeated 172 sums of the two relaxation energies to 0.3% of their mean in the wider gaps, and to 0.5% in the narrower. In one more it ended in another electronic state, and was 55% higher. A barrier that rests on an extended curve is rough. Searching 47 defects again, with three times the random moves, found a state that was over 0.1 eV lower at 5 of their 154 stable charges (3%), all in oxides.", "definitions": "Q is the mass-weighted distance along the straight line from the higher charge's minimum (x = 0) to the lower's (x = 1). A charge's relaxation energy is its energy at the other's structure above its own minimum. Its phonon energy is from the cell's curvature along Q about that minimum, and its Huang–Rhys factor counts the phonons in its relaxation. A barrier on the curves is the least classical energy at which the two states meet, with the carrier at its band's edge. Tunnelling or a crossing off the line can make a real activation energy far lower, and a repulsive centre's field adds to it. Marcus's is (released − λ)²/4λ, for the mean relaxation energy λ, where the two are within twofold. A capture is inverted if it releases more than the final charge's relaxation energy. Light's energies are vertical ones, between the level and that band's edge. They're given where they lie in the gap and both charges keep the carrier on the defect, and don't show that it glows. A width is at half height, for a Gaussian. It takes one vibration along the line for all those in the cell, and so is narrower than they would give wherever soft and stiff ones both take part. A cross-section is for direct capture by many phonons alone, into one final structure, and is the coefficient over √(3kT/m), with the density-of-states mass. It leaves out capture through excited or hydrogen-like states, other vibrations, Auger capture and light, so a real one can be far larger. The carrier is taken to be in its band, though many oxides trap holes by themselves. A host's atom between the sites, with an empty site beside it, has sometimes just swung aside by about 1 Å, with its bonds whole. A small v is a vacancy.", "notes_with_values_in_HSE06_unless_they_name_another_method": ["Some of these results are doubtful; see the notes after them."], "band_gap_eV": {"HSE06": 3.21, "DD-r²SCAN": 3.69, "HISS": 4.06, "r²SCAN": 2.36}, "level_above_valence_band_eV": {"HSE06": 0.54, "DD-r²SCAN": 0.75, "HISS": 0.77, "r²SCAN": 0.14}, "distance_between_the_minima_u½Å": {"HSE06": 1.82, "DD-r²SCAN": 1.79, "HISS": 1.84, "r²SCAN": 1.53}, "longest_move_of_an_atom_Å": {"HSE06": 0.1, "DD-r²SCAN": 0.1, "HISS": 0.1, "r²SCAN": 0.08}, "part_of_each_relaxation_energy_from_ions_beyond_the_cell_eV": 0.14, "states": [{"charge": 2, "net_spin_μB": 2, "structure_in_HSE06": "One Sb lies on a 4-fold site of N, with 4 Ga at 2.44 to 2.55 Å.", "relaxation_energy_eV": {"HSE06": 0.46, "DD-r²SCAN": 0.47, "HISS": 0.52, "r²SCAN": 0.37}, "phonon_energy_meV": {"HSE06": 28, "DD-r²SCAN": 29, "HISS": 30, "r²SCAN": 29}, "Huang_Rhys_factor": {"HSE06": 13.0, "DD-r²SCAN": 13.0, "HISS": 14.0, "r²SCAN": 9.5}}, {"charge": 1, "net_spin_μB": 1, "structure_in_HSE06": "One Sb lies on a 4-fold site of N, with 4 Ga at 2.40 to 2.52 Å.", "relaxation_energy_eV": {"HSE06": 0.52, "DD-r²SCAN": 0.53, "HISS": 0.58, "r²SCAN": 0.44}, "phonon_energy_meV": {"HSE06": 31, "DD-r²SCAN": 32, "HISS": 34, "r²SCAN": 33}, "Huang_Rhys_factor": {"HSE06": 14.0, "DD-r²SCAN": 14.0, "HISS": 15.0, "r²SCAN": 10.0}}], "electron_capture": {"reaction": "Sb_N(+2) + e⁻ → Sb_N(+1)", "centre": "attractive", "energy_released_eV": {"HSE06": 2.67, "DD-r²SCAN": 2.94, "HISS": 3.29, "r²SCAN": 2.23}, "barrier_rests_on_an_extended_curve_in": "HSE06, DD-r²SCAN, HISS and r²SCAN", "barrier_on_the_curves_eV": {"HISS": "over 2.5"}, "Marcus's_barrier_eV": {"HSE06": 2.41, "DD-r²SCAN": "over 2.5", "HISS": "over 2.5", "r²SCAN": 2.05}, "emitted_light_eV": {"HSE06": 2.15, "DD-r²SCAN": 2.41, "HISS": 2.7, "r²SCAN": 1.79}, "its_width_at_0_K_eV": {"HSE06": 0.37, "DD-r²SCAN": 0.38, "HISS": 0.39, "r²SCAN": 0.35}, "absorbed_light_that_frees_the_carrier_eV": {"HSE06": 3.13, "DD-r²SCAN": 3.41, "HISS": 3.81}, "doubts_on_the_cross_section": "In HSE06 the capture releases over three times its relaxation energy, where one vibration gives far too little, and other routes usually take over. The coupling along the line is very weak, as it is where symmetry forbids it, so other vibrations, or a band just past the edge, may carry the capture. An attractive centre often captures much faster through its hydrogen-like states.", "direct_multiphonon_cross_section_at_300_K_cm²": {"HSE06": "under 1e-24", "DD-r²SCAN": "under 1e-24", "HISS": "under 1e-24", "r²SCAN": "under 1e-24"}, "in_HSE06": {"coupling_eV_per_u½Å": 0.001, "coupling_taken_at": "Sb_N(+1)", "Sommerfeld_factor_at_300_K": 15.0}}, "hole_capture": {"reaction": "Sb_N(+1) + h⁺ → Sb_N(+2)", "centre": "repulsive", "energy_released_eV": {"HSE06": 0.54, "DD-r²SCAN": 0.75, "HISS": 0.77, "r²SCAN": 0.14}, "barrier_rests_on_an_extended_curve_in": "HSE06, DD-r²SCAN and HISS", "barrier_on_the_curves_eV": {"HSE06": 0.0, "DD-r²SCAN": 0.05, "HISS": 0.03, "r²SCAN": 0.04}, "Marcus's_barrier_eV": {"HSE06": 0.0, "DD-r²SCAN": 0.03, "HISS": 0.02, "r²SCAN": 0.04}, "emitted_light_eV": {"HSE06": 0.08, "DD-r²SCAN": 0.28, "HISS": 0.25}, "absorbed_light_that_frees_the_carrier_eV": {"HSE06": 1.07, "DD-r²SCAN": 1.28, "HISS": 1.35, "r²SCAN": 0.58}, "direct_multiphonon_cross_section_at_300_K_cm²": {"HSE06": 1.2e-16, "DD-r²SCAN": 4.3e-17, "HISS": 5.9e-17, "r²SCAN": 1.9e-17}, "its_range_among_the_hybrids_in_decades": 0.4, "in_HSE06": {"coupling_eV_per_u½Å": 0.041, "coupling_taken_at": "Sb_N(+2)", "Sommerfeld_factor_at_300_K": 0.0056, "coefficient_at_300_K_cm³_per_s": 1.2e-09, "cross_section_cm²": {"150 K": 2.6e-17, "450 K": 2.2e-16}, "its_activation_energy_near_300_K_eV": 0.05}}, "agreement_between_methods": {"the_level_lies": {"in the gap's lower half": "HSE06, DD-r²SCAN, HISS and r²SCAN"}, "the_lower_barrier_on_the_curves_is": {"the hole's": "HSE06, DD-r²SCAN, HISS and r²SCAN"}, "the_electron's_capture_is": {"inverted": "HSE06, DD-r²SCAN, HISS and r²SCAN"}, "the_hole's_capture_is": {"inverted": "HSE06, DD-r²SCAN and HISS", "not inverted": "r²SCAN"}, "range_of_λ_among_the_hybrids_as_percent_of_its_mean": 12}, "atoms_in_HSE06": {"orbital_that_takes_the_carrier": "By Löwdin's projections at x = 0.5 and one k-point, which can make like atoms differ, it has 40% on Sb1 (mostly p), 8% on N2 (mostly p), 8% on Ga3 (mostly p), 6% on N1 (mostly p) and 6% on N3 (mostly p), and 7% on the half of the atoms that is furthest from the defect.", "bonds_and_near_distances_that_change_most_Å_from_+2_to_+1": ["N5–Ga4 2.402 → 2.534", "Ga3–Sb1 2.514 → 2.404", "Ga2–Sb1 2.465 → 2.406", "Ga6–N2 1.972 → 1.923", "Ga3–N4 1.893 → 1.937", "N1–Ga5 1.960 → 1.922"], "columns": "atom | place at x = 0, in Å from the defect's middle | move to x = 1, in Å | moments at x = 0 and 1, in μB | Bader charges likewise", "nearest_atoms": ["Sb1 | 0.00 0.00 0.00 | 0.00 0.00 0.07 | 0.78 0.39 | -0.21 -0.49", "Ga1 | 0.03 -2.27 0.91 | -0.03 0.01 -0.02 | 0.04 0.02 | 1.46 1.44", "Ga2 | -1.95 1.19 0.93 | -0.01 -0.06 -0.03 | 0.06 0.02 | 1.47 1.44", "Ga3 | 2.00 1.17 0.97 | -0.04 -0.05 -0.06 | 0.10 0.02 | 1.48 1.44", "Ga4 | -0.01 -0.01 -2.55 | 0.01 0.01 0.10 | 0.08 0.10 | 1.55 1.52", "N1 | -3.25 0.01 0.14 | -0.08 -0.01 0.00 | 0.07 0.00 | -1.65 -1.67", "N2 | 3.25 0.00 0.15 | 0.07 0.01 0.00 | 0.09 0.00 | -1.64 -1.67", "N3 | 1.64 2.84 0.15 | 0.03 0.03 0.00 | 0.06 0.00 | -1.65 -1.68", "N4 | 1.62 0.94 2.81 | 0.01 0.01 0.00 | 0.07 0.04 | -1.65 -1.66", "N5 | 0.00 0.00 -4.95 | 0.00 0.00 -0.03 | 0.00 0.00 | -1.72 -1.71", "Ga5 | -4.86 0.92 0.79 | -0.03 0.00 0.00 | 0.01 0.00 | 1.68 1.69", "Ga6 | 4.87 0.93 0.80 | 0.02 0.00 0.00 | 0.01 0.00 | 1.68 1.69"]}, "curves_in_HSE06": {"columns": "x | Q in u½Å | the cell's energy in eV above its own minimum, of Sb_N(+2) | of Sb_N(+1). Brackets mark a point that the curve leaves out, as one charge's electrons are changing their state there or before it, and a dash one that wasn't obtained.", "points": ["-2.91 | -5.30 | 2.599 | –", "-2.13 | -3.87 | 1.397 | –", "-1.38 | -2.52 | 0.597 | –", "-0.66 | -1.21 | 0.139 | (0.878)", "0.00 | 0.00 | 0.000 | 0.378", "0.25 | 0.46 | 0.020 | 0.215", "0.50 | 0.91 | 0.079 | 0.096", "0.75 | 1.37 | 0.178 | 0.024", "1.00 | 1.82 | 0.317 | 0.000", "1.60 | 2.91 | (0.697) | 0.144", "2.22 | 4.04 | – | 0.606", "2.84 | 5.18 | – | 1.405", "3.49 | 6.36 | – | 2.604"]}, "host_crystal": {"primitive_cell_Å": ["3.1839 0.0000 0.0000", "-1.5920 2.7574 0.0000", "0.0000 0.0000 5.1846"], "supercell_matrix": [[3, -1, 1], [-2, -3, 2], [1, -2, -2]], "nearest_image_Å": 12.6, "means_over_directions_in_r²SCAN": {"optical_permittivity": 5.43, "static_permittivity": 9.95, "mean_longitudinal_optical_phonon_meV": 91}, "masses_of_one_band_and_valley_in_HSE06": {"electron": {"density_of_states": 0.2, "harmonic_mean": 0.2}, "hole": {"density_of_states": 1.4, "harmonic_mean": 0.51}}}, "notes_on_the_results": {"notes_with_values_in_HSE06_unless_they_name_another_method": ["In the search for starts Sb_N(+2) had another spin within 0.1 eV, so its spin is undecided."]}, "run_times": ["HSE06 relaxation and search for lower electronic states in our DFT code, 3 runs (156 atoms): 27 to 33 s each on one H200.", "HSE06 in our DFT code: both charges' relaxations, the points of both curves, and the searches for lower electronic states (156 atoms): 264 s on one H200.", "HSE06 relaxation of the perfect supercell, and band edges in the primitive cell, in our DFT code (156 atoms): 19 s on one H200.", "HSE06 electron–phonon couplings with the band edges in our DFT code (156 atoms): 155 s on one H200.", "DD-r²SCAN in our DFT code: both charges' relaxations, the points of both curves, and the searches for lower electronic states (156 atoms): 309 s on one H200.", "DD-r²SCAN relaxation of the perfect supercell, and band edges in the primitive cell, in our DFT code (156 atoms): 17 s on one H200.", "HISS in our DFT code: both charges' relaxations, the points of both curves, and the searches for lower electronic states (156 atoms): 263 s on one H200.", "HISS relaxation of the perfect supercell, and band edges in the primitive cell, in our DFT code (156 atoms): 28 s on one H200.", "r²SCAN in our DFT code: both charges' relaxations, the points of both curves, and the searches for lower electronic states (156 atoms): 586 s on 32 vCPUs (AMD EPYC).", "r²SCAN relaxation of the perfect supercell, and band edges in the primitive cell, in our DFT code (156 atoms): 12 s on one H200."]}